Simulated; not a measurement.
{"formula": "Y2Rh3IrP4", "space_group": "P-4m2", "property": "Mössbauer parameters", "of": {"nucleus": "193Ir"}, "method": {"name": "r²SCAN", "program": "dft", "known_error": "These runs use's own PAW data, which differ from the ground state's."}, "notes": ["Spin–orbit coupling is left out, which can move the gradients at and beside Ir. In our tests it moved some heavy elements' by next to nothing, and Bi's in Bi₂Se₃ by over half."], "values": {"sites": {"Ir": {"isomer_shift_mm_per_s": -0.82, "quadrupole_splitting_mm_per_s": -2.85, "Vzz_1e21_V_per_m2": -18.5, "asymmetry": 0, "Vzz_axis": "along c"}}}, "structure": {"cell": {"a": 4.091, "c": 9.488}, "sites": [["Y", "2g", 0, 0.5, 0.2585], ["Rh", "1a", 0, 0, 0], ["Rh", "2g", 0, 0.5, 0.6142], ["Ir", "1b", 0.5, 0.5, 0], ["P", "1c", 0.5, 0.5, 0.5], ["P", "1d", 0, 0, 0.5], ["P", "2g", 0, 0.5, 0.8594]], "relaxed_in": "r²SCAN", "starting_structure": "a calculated one from the Alexandria database"}, "ground_state": {"method": "r²SCAN", "program": "dft", "energy_above_hull_meV_per_atom": 74, "magnetic_order": "none"}, "notes_on_the_results": {"notes": ["The parameters are for atoms at rest. Velocities are for the γ ray of 73 keV. The splitting has the sign of eQVzz, for the ground level's tabulated quadrupole moment Q of +751 mb (Stone, IAEA, INDC(NDS)-0833, 2021).", "By Löwdin's projections in the DFT code, Ir's d orbitals hold 8.06 electrons, and dxy + dx²−y² − (dxz + dyz)/2 − dz² is −0.13, with z along the axis of Vzz. These counts move charge from anions to cations, so they compare only between sites with like neighbours, and to about 0.03 electron. A positive imbalance makes Vzz more positive, but uneven p orbitals, which aren't counted, often outweigh it.", "The isomer shift is against Ir metal, from the density at the nucleus by a straight line that is fitted to the measured shifts of 7 sites. So few sites make the known error itself unsure, and five of them are complex ions, which we calculated in salts of our own choice."]}, "run_times": {"this_property": ["r²SCAN single point with electric field gradients (10 atoms, 2,352 k-points): 2.9 min on 4 vCPUs (Intel Xeon).", "r²SCAN single point with electric field gradients on a coarser k-mesh as a check (10 atoms, 1,152 k-points): 85 s on 4 vCPUs (Intel Xeon).", "r²SCAN single point (10 atoms, 576 k-points): 35 s on 4 vCPUs (AMD EPYC).", "Together these used 19 vCPU-minutes."]}}